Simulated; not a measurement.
{"formula": "BiCoOsO6", "space_group": "P312", "property": "a calculation that gave no result", "of": {"calculation": "magnetocrystalline anisotropy", "settings": {"functional": "r2SCAN", "self-consistent": false}}, "method": {"name": "magnetocrystalline anisotropy, for the crystal as relaxed in r²SCAN+U (U = 2.3 eV on Co)", "program": "dft"}, "notes": ["The remaining notes are on the crystal's structure and ground state.", "The magnetic orders were compared without spin–orbit coupling, which is strong on Os, and can change which is lowest.", "r²SCAN+U can choose the wrong magnetic order, or give one to a crystal that really has none."], "caution": "The crystal's structure or ground state is in some doubt; see the notes after the results.", "structure": {"cell": {"a": 5.054, "c": 4.888}, "sites": [["Bi", "1a", 0, 0, 0], ["Co", "1d", "1/3", "2/3", 0.5], ["Os", "1f", "2/3", "1/3", 0.5], ["O", "6l", 0.0031, 0.3746, 0.2849]], "relaxed_in": "r²SCAN+U (U = 2.3 eV on Co)", "starting_structure": "a calculated one from the Alexandria database"}, "ground_state": {"method": "r²SCAN+U", "program": "dft", "energy_above_hull_meV_per_atom": 53, "magnetic_order": "ferromagnetic"}, "notes_on_the_results": {"notes": ["The anisotropy is not settled, since the spins' response to spin–orbit coupling could not be solved.", "The remaining notes are on the crystal's structure and ground state.", "The Os ions lie on a symmetry axis and, by a rough count from the net moment, may have their d level partly filled. Uniform strains that split it led to no clearly lower state, but no run started from a Jahn–Teller distortion that alternates from ion to ion. So r²SCAN+U could have missed a gap that needs such a distortion, or an order of the orbitals or charges.", "The crystal comes out as a metal with its U, which suits insulators: a U favours moments, and an order of charges or orbitals that would open a gap can be missed.", "Spin–orbit coupling takes the ground state's density of states at the Fermi level from 0.44 to 0.28 per eV per atom."]}, "run_times": {"this_calculation": ["r²SCAN single point with force-theorem magnetic anisotropy, stopped by an error (9 atoms, 8×8×8 k-mesh, spin-polarised): 45 s on 16 vCPUs (Intel Xeon)."]}}